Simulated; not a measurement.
{"formula": "Cs2UO2Br4", "space_group": "P2_1/c", "property": "spin–orbit splittings at the band edges", "method": {"name": "r²SCAN with spin–orbit coupling", "program": "dft", "known_error": "In our tests on 11 semiconductors with no atom heavier than tellurium, r²SCAN's split-off energies were typically 5% under the measured ones (in Carrier and Wei, arXiv:cond-mat/0403409), while its gaps are usually too narrow, and its spin splittings have had only one test against measurement (Sakano et al., arXiv:1205.3005)."}, "notes": ["The bands, and so the gap, were made self-consistent with spin–orbit coupling, with no atom moved.", "The crystal has an inversion, which with time reversal keeps every level twofold, so no band's spins are split.", "Coordinates of k are in the reciprocal axes of the conventional cell.", "The remaining notes are on the crystal's structure and ground state.", "Where empty 5f levels set the gap, that in r²SCAN+rVV10 can be far narrower than a hybrid functional's, and we haven't tested it against measurement.", "With spin–orbit coupling a gap in r²SCAN+rVV10 is usually too narrow, so it needn't be nearer the real one than the gap without."], "structure": {"cell": {"a": 6.372, "b": 9.68, "c": 9.862, "beta": 104.24}, "sites": [["Cs", "4e", 0.3258, 0.1186, 0.6628], ["U", "2a", 0, 0, 0], ["O", "4e", 0.2134, 0.1002, 0.963], ["Br", "4e", 0.1571, 0.0602, 0.2869], ["Br", "4e", 0.2576, 0.7404, 0.5279]], "relaxed_in": "r²SCAN+rVV10", "starting_structure": "a measured one from the Crystallography Open Database"}, "values": {"r²SCAN_gap_without_the_coupling_eV": 2.15, "r²SCAN_gap_with_the_coupling_eV": 1.95, "valence_top_at": "near k = (0.46, 0, 0.1)", "conduction_bottom_at": "zone-boundary point k = (0, 0.5, 0.5)", "valence_spin_splitting_meV": 0, "valence_spin_splitting_coefficient_α_eV_Å": 0, "conduction_spin_splitting_meV": 0, "conduction_spin_splitting_coefficient_α_eV_Å": 0}, "ground_state": {"method": "r²SCAN+rVV10", "program": "dft", "energy_above_hull_meV_per_atom": 0, "magnetic_order": "none"}, "notes_on_the_results": {"notes": ["Without the coupling, neither edge is a threefold level that lies clear of the other bands, so no split-off energy is given."]}, "run_times": {"this_property": ["r²SCAN single point (18 atoms, 20 k-points): 13 s on 4 vCPUs (AMD EPYC).", "r²SCAN single point (18 atoms, 60 k-points): 12 s on 16 vCPUs (AMD EPYC).", "r²SCAN single point with band energies (18 atoms, 20 k-points, bands at 75 k-points): 27 s on 16 vCPUs (AMD EPYC).", "r²SCAN single point with band energies (18 atoms, 20 k-points, bands at 10 k-points): 28 s on 4 vCPUs (AMD EPYC).", "r²SCAN+SOC single point with band energies (18 atoms, 20 k-points, with a search for the band edges over many further k-points): 14 min on 16 vCPUs (AMD EPYC).", "Together these used 3.9 vCPU-hours."]}}